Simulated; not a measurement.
{"formula": "MnSn2I6", "space_group": "P-31m", "property": "band gap and magnetic moments under pressure", "method": {"name": "r²SCAN+U+rVV10 (U = 1.7 eV on Mn), from cells of slightly less and more volume with the shape and atoms relaxed, at 0 K", "program": "dft", "known_error": "In our tests of r²SCAN on nine mostly stiff crystals without moments, the gap's dE/d ln V was on average 1.0 eV from the measured one and its dE/dP 7 meV per GPa, though a soft crystal's error per GPa can be many times that, and those tests say nothing of a magnet's slopes."}, "notes": ["Its molecules, chains or layers are only weakly bound to one another, so the modulus, and any slope per GPa, is rough.", "The slopes leave out spin–orbit coupling, which can change them.", "The remaining notes are on the crystal's structure and ground state.", "In our tests on five chlorides and bromides, the gap in r²SCAN with a U was up to 1.5 eV too narrow.", "With spin–orbit coupling a gap in r²SCAN+U+rVV10 is usually too narrow, so it needn't be nearer the real one than the gap without.", "r²SCAN+U+rVV10 can choose the wrong magnetic order, or give one to a crystal that really has none."], "caution": "Some of these results are doubtful; see the notes after them.", "structure": {"cell": {"a": 7.619, "c": 6.951}, "sites": [["Mn", "1a", 0, 0, 0], ["Sn", "2c", "1/3", "2/3", 0], ["I", "6k", 0.3101, 0, 0.2536]], "relaxed_in": "r²SCAN+U+rVV10 (U = 1.7 eV on Mn)", "starting_structure": "a calculated one from the Alexandria database"}, "values": {"gap_slope_with_pressure_meV_per_GPa": -55.2, "gap_slope_with_log_volume_eV": 0.83, "least_direct_gap_slope_with_log_volume_eV": 0.83, "log_moment_slope_with_log_volume": 0.01, "hydrostatic_bulk_modulus_GPa": 15.1}, "ground_state": {"method": "r²SCAN+U+rVV10", "program": "dft", "energy_above_hull_meV_per_atom": 10, "band_gap_eV": 2.3, "band_gap_with_spin_orbit_eV": 2.19, "magnetic_order": "antiferromagnetic"}, "notes_on_the_results": {"notes": ["With 2% less and more volume (steps of 0.02 in ln V), and the shape and atoms relaxed, in the same magnetic order, the pressure changes by +0.33 and −0.27 GPa, which is a bulk modulus of 15.1 GPa. Each 1% of volume changes a by 0.22% and c by 0.56%.", "The r²SCAN+U+rVV10 gap changes by −19 meV when squeezed and by +14 meV when stretched, so dE/d ln V is 0.83 eV and dE/dP is −55.2 meV per GPa.", "The gap stays direct, so the least direct gap has nearly the same slope.", "The integral of the spin density's size, which is 0.56 μB per atom, changes by −0.02% when squeezed and by +0.02% when stretched, so d ln m/d ln V is 0.01.", "A slope of under 1 eV in the volume is within the method's error, so even its sign is unsure.", "The remaining notes are on the crystal's structure and ground state.", "The ground state's band edges weren't searched for again with spin–orbit coupling, so its gap with that may be too wide."]}, "run_times": {"this_property": ["r²SCAN+U+rVV10 relaxation in a fixed cell, 9 runs (18 atoms, 75 k-points, spin-polarised): from 38 s (1 step) to 1.7 min (3 steps) on 16 vCPUs (Intel Xeon), summing to 10 min.", "r²SCAN+U+rVV10 single point with band energies, 3 runs (18 atoms, 75 k-points, spin-polarised): from 37 s (bands at 28 k-points) to 72 s (bands at 41 k-points) on 16 vCPUs (Intel Xeon), summing to 2.6 min.", "Together these used 3.4 vCPU-hours."]}}